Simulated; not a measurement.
{"formula": "Sr2Cu2ZrS5", "space_group": "C2/m", "property": "spin–orbit splittings at the band edges", "method": {"name": "r²SCAN with spin–orbit coupling", "program": "dft", "known_error": "In our tests on 11 semiconductors with no atom heavier than tellurium, r²SCAN's split-off energies were typically 5% under the measured ones (in Carrier and Wei, arXiv:cond-mat/0403409), while its gaps are usually too narrow, and its spin splittings have had only one test against measurement (Sakano et al., arXiv:1205.3005)."}, "notes": ["The bands, and so the gap, were made self-consistent with spin–orbit coupling, with no atom moved.", "The crystal has an inversion, which with time reversal keeps every level twofold, so no band's spins are split.", "Coordinates of k are in the reciprocal axes of the conventional cell.", "The remaining notes are on the crystal's structure and ground state.", "r²SCAN puts Cu's and Ag's filled d levels too high, so such a compound's gap is typically 0.6 to 1.1 eV too narrow, and can close."], "values": {"r²SCAN_gap_without_the_coupling_eV": 0.29, "r²SCAN_gap_with_the_coupling_eV": 0.29, "valence_top_at": "Γ", "conduction_bottom_at": "zone-boundary point k = (1, 0, 0)", "valence_spin_splitting_meV": 0, "valence_spin_splitting_coefficient_α_eV_Å": 0, "conduction_spin_splitting_meV": 0, "conduction_spin_splitting_coefficient_α_eV_Å": 0}, "structure": {"cell": {"a": 13.078, "b": 3.877, "c": 9.118, "beta": 116.47}, "sites": [["Sr", "4i", 0.1741, 0, 0.7021], ["Cu", "4i", 0.4444, 0, 0.7079], ["Zr", "2a", 0, 0, 0], ["S", "2d", 0, 0.5, 0.5], ["S", "4i", 0.1536, 0, 0.3011], ["S", "4i", 0.385, 0, 0.057]], "relaxed_in": "r²SCAN", "starting_structure": "a calculated one, made by putting other elements into a structure from the Materials Project or the Crystallography Open Database and relaxing it with the learned potential PET-OMat"}, "ground_state": {"method": "r²SCAN", "program": "dft", "energy_above_hull_meV_per_atom": 0, "magnetic_order": "none"}, "notes_on_the_results": {"notes": ["Without the coupling, neither edge is a threefold level that lies clear of the other bands, so no split-off energy is given."]}, "run_times": {"this_property": ["r²SCAN+SOC single point with band energies (10 atoms, 81 k-points, with a search for the band edges over many further k-points): 13 s on 16 vCPUs (AMD EPYC)."]}}